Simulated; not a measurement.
{"formula": "Zn", "space_group": "P6_3/mmc", "property": "relaxed structure and ground state", "method": {"name": "PBE0", "program": "dft", "in_general": "The crystal is relaxed with density functional theory in a plane-wave PAW code, using PBE0, a hybrid functional with a quarter of exact exchange, with spin. DFT starts from a learned potential's guess (PET-MAD or PET-OMat) where that lies near the starting structure, and from the starting structure too where the guess goes far. A few collinear magnetic orders are tried wherever a moment survives, and the relaxation keeps the starting symmetry unless such an order lowers it. All this is at 0 K, for perfectly ordered crystals, without zero-point energy, spin–orbit coupling, a Hubbard U or long-range dispersion forces. Here r²SCAN relaxes each crystal first and searches its magnetic orders. PBE0 then relaxes it again on a coarser k-mesh, and its energy is corrected to the usual mesh by the change that r²SCAN shows between the two. In HSE06, where we tested it, that leaves an error of about 2 meV per atom in an insulator, and up to 20 in a metal. Where both functionals give a crystal no moments and a gap of over 0.15 eV, and r²SCAN shows that the coarser mesh displaces its structure, that is corrected in the same way."}, "notes": ["PBE0 began from r²SCAN's result, and ran on a coarser k-mesh. Its energy is corrected to the usual mesh by the change that r²SCAN shows between the two, which in a metal leaves it uncertain by 5 to 20 meV per atom."], "structure": {"cell": {"a": 2.638, "c": 5.05}, "sites": [["Zn", "2c", "1/3", "2/3", 0.25]], "relaxed_in": "PBE0", "starting_structure": "a measured one from the Crystallography Open Database", "before_relaxation": {"space_group": "P6_3/mmc", "cell": {"a": 2.665, "c": 4.947}, "sites": [["Zn", "2c", "1/3", "2/3", 0.25]]}}, "values": {"volume_Å3_per_atom": 15.22, "density_g_per_cm3": 7.14, "formation_energy_eV_per_atom": 0.0, "band_gap_eV": 0.0, "magnetic_order": "none"}, "measured": ["Measured at an unlisted temperature: a = 2.665 Å and c = 4.947 Å (Wyckoff, Crystal Structures, volume 1, 1963; COD 9008522). The relaxed volume is the same."], "notes_on_the_results": {"notes": ["Relaxed Zn: space group P6_3/mmc, 2 atoms in the primitive cell, 15.22 Å³ per atom, 7.14 g/cm³", "Neighbours: Zn has 12 Zn (6 at 2.64 and 6 at 2.95 Å) [anticuboctahedron].", "DFT ends in this structure both from the starting structure and from a learned potential's guess.", "Formation energy: 0.000 eV per atom, from hcp Zn (space group P6_3/mmc).", "Magnetism: no moments. No lower state with moments came from a search in r²SCAN.", "r²SCAN had relaxed the crystal to 14.34 Å³ per atom.", "Band gap (PBE0): none, so it is a metal."]}, "run_times": {"this_calculation": ["r²SCAN single point, 6 runs (2 atoms): from 1 s (2,304 k-points, light settings) to 4 s (2,304 k-points, spin-polarised, light settings) on 4 vCPUs (AMD EPYC), summing to 13 s.", "r²SCAN relaxation, 6 runs (2 atoms): from 3 s (1,568 k-points, 2 steps) to 25 s (3,610 k-points, 12 steps) on 4 vCPUs (AMD EPYC), summing to 69 s.", "PBE0 relaxation (2 atoms, 1,800 k-points, 7 steps): 3.3 min on 16 vCPUs (AMD EPYC).", "Together these used 58 vCPU-minutes."]}}